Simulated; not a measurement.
{"formula": "Y2PtIn8", "space_group": "P4/mmm", "property": "electric field gradients and quadrupole couplings", "method": {"name": "r²SCAN", "program": "dft", "known_error": "In our tests on 74 crystals, 83 quadrupole couplings of various elements lay typically 10% from the measured ones, and within 25% four times in five, though small ones can be far off."}, "notes": ["Spin–orbit coupling is left out, which can move the gradients at and beside Pt and In. In our tests it moved some heavy elements' by next to nothing, and Bi's in Bi₂Se₃ by over half."], "caution": "Some of these results are doubtful; see the notes after them.", "structure": {"cell": {"a": 4.665, "c": 12.025}, "sites": [["Y", "2g", 0, 0, 0.3119], ["Pt", "1a", 0, 0, 0], ["In", "2e", 0, 0.5, 0.5], ["In", "2h", 0.5, 0.5, 0.3086], ["In", "4i", 0, 0.5, 0.1261]], "relaxed_in": "r²SCAN", "starting_structure": "a calculated one, made by putting other elements into a structure from the Materials Project or the Crystallography Open Database and relaxing it with the learned potential PET-OMat"}, "values": {"sites": null}, "ground_state": {"method": "r²SCAN", "program": "dft", "energy_above_hull_meV_per_atom": 11, "magnetic_order": "none"}, "notes_on_the_results": {"notes": ["The gradients are for atoms at rest. Vzz is the tensor's principal value of largest size, in 10²¹ V/m², and η its asymmetry. A site's number counts its element's sites in the structure's order. None is given as a value, since a gradient at Pt didn't settle.", "The gradient at Pt didn't settle, since its Vzz of about +1.75 changes by 0.93 on a coarser mesh of k-points.", "Vzz at other sites: Y +0.04, In1 +13.7, In2 +9.21, In3 +17.8.", "At another element's site that isn't called unsure, a coarser mesh of k-points may change the gradient by up to a quarter, or by 0.04 × 10²¹ V/m² where it is small."]}, "run_times": {"this_property": ["r²SCAN single point with electric field gradients (11 atoms, 726 k-points, 800 eV cutoff): 33 s on 16 vCPUs (AMD EPYC).", "r²SCAN single point with electric field gradients (11 atoms, 324 k-points, 800 eV cutoff): 69 s on 4 vCPUs (AMD EPYC).", "Together these used 13 vCPU-minutes."]}}